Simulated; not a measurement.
{"property": "hyperfine couplings of a paramagnetic defect, as ESR and ENDOR would see them", "host": "anatase TiO₂", "formula": "TiO2", "defect": "Mn on a site of Ti", "symbol": "Mn_Ti", "charge": 0, "spin_S": "3/2", "method": "Every coupling is calculated by DFT, and not measured, in the plane-wave PAW program VASP 6.6.1 (a patched build), with the tensors as in Szász, Hornos, Marsman and Gali (Phys. Rev. B 88, 075202). Each is under its method's name: the screened hybrid HSE06; DD-PBE0, an unscreened hybrid with a share of 1/ε∞ = 0.166 of exact exchange (with ε∞ from r²SCAN in our DFT code); the meta-GGA r²SCAN; or the GGA PBEsol. With less exact exchange a trapped carrier tends to spread further. The cell has 162 sites, on r²SCAN's lattice from our DFT code, with the Γ point alone, a cutoff of 400 eV and the PAW files Mn_pv, O and Ti_sv. The starting structure and the spin came from an earlier search over sites, shapes and spins, in r²SCAN and HSE06 in our DFT code. HSE06 relaxed it at that spin, aiming at forces under 0.05 eV/Å. Each method was then made self-consistent at that one structure and spin, from HSE06's orbitals. The contact term includes VASP's perturbative term for the core's polarisation at Mn, O and Ti, which VASP finds with a GGA's potential in every method. No zero-field splitting is given, since this method can't give one for spins on heavier atoms or on separate anions. The calculation is scalar-relativistic, with no spin–orbit coupling, and so has no g shift and no orbital term. It has no vibrations either. Nuclear spins, moments and abundances are from EasySpin's table, after Stone (IAEA INDC(NDS)-0658 and 0650).", "lab_check": "For transition-metal guests' own nuclei, the method missed its check against 28 measured couplings: HSE06's median error in a coupling's size was 39%, with 8 within 30%. DD-PBE0's was 39%, r²SCAN's 51% and PBEsol's 48%. Even the 16 d³ and d⁵ ions of V to Fe, which have little orbital moment, were all too small in size in HSE06, by 30 to 57%. The 5 d⁷ and d⁸ ions of Co, Ni and Cu, whose orbital term is left out, were all too large, by 15 to 216%. For nuclei other than transition-metal guests' own, the method passed its check against 73 measured couplings of 45 centres: HSE06's median error in a coupling's size was 7%, with 65 within 30%. DD-PBE0's was 7%, r²SCAN's 10% and PBEsol's 19%. HSE06's median error in 16 measured quadrupole couplings' sizes was 8%, and 58 of 71 centres had the point group of their source's model. Signs weren't checked, and many of the measured values were read from abstracts or from others' tables. Another 8 measured centres have no finished calculation.", "known_error": "In tests in HSE06 on a few centres, the largest coupling of the atom with the most spin changed by up to 7% in a cell twice as large (5 centres, in SiC, AlN, Si₃N₄ and HfO₂), by up to 3% with a higher cutoff and finer grids (9 centres), and by under 1% when relaxed further (10). In the first two of those tests, weaker couplings changed by up to 11% and 6%. All of those were at the Γ point. For five more centres in smaller cells of InGaZnO₄, In₂O₃ and ZnO, three of them at a mean-value point, the higher cutoff and finer grids changed none by over 4%. In narrower gaps the spin reaches further, and the errors are larger: for Se⁺ in Si, in PBEsol, 512 sites on a mesh changed the nearest Si's coupling by about 20%, and a weaker one by over a factor of two. Each PAW file was tested on a few small radicals or free ions, against all-electron X2C in PySCF in the same functional, with the coupling's operator by our own code. Each isotope below has VASP's error in a for the worst test with s-like spin, and for the worst with pure p or d spin, whose a comes from polarisation alone, where there was such a test. Those errors are percentages of the all-electron HSE06 value, and a positive one lies on the side away from zero. With p or d spin, much of r²SCAN's and PBEsol's difference from HSE06 in a is this error in the core's treatment, so b and the atoms' spins compare the functionals more fairly. The field gradients weren't tested in that way. Quadrupole couplings of B, Zn, Ga, Ge and In may be somewhat off. Searching 47 defects again, with three times the random moves, found a state that was over 0.1 eV lower at 5 of their 154 stable charges (3%), all in oxides.", "definitions": "Couplings are for H = S·A·I, with the state's whole spin S, and include the sign of the isotope's magnetic moment. The isotropic part a is the contact term. The axial part b is half of the dipolar principal value of largest size, so an axial tensor has a + 2b along its axis and a − b across it. At g = 2, 28.0 MHz splits a line by 1 mT. Vzz is the electric field gradient's principal value of largest size, and η is |Vxx − Vyy|/|Vzz|. In the methods other than HSE06, b and Vzz are from the principal values whose axes lie nearest to HSE06's. An atom's spin is the net spin, in electrons, of all the space that is nearer to it than to any other atom, so a vacancy's is shared among its neighbours. The parts by angular momentum are those within its PAW sphere, which misses much of a diffuse orbital and can take in some of a neighbour's. Places are in Å from the defect's middle. They and the axes are in the Cartesian frame of the primitive cell below. A small v is a vacancy.", "notes": ["Spin lies in the d shell of Mn. Except in high-spin d⁵ and octahedral d³, the missing orbital term can change its couplings by up to a factor of three, or even their sign."], "structure_in_HSE06": {"in_words": "One Mn lies on a 6-fold site of Ti, with 6 O at 1.89 to 1.90 Å.", "atoms_as_element_x_y_z_spin": ["Mn 0.00 0.00 0.00 2.92", "O 0.00 0.00 -1.89 0.00", "O 0.00 0.00 1.89 0.00", "O -1.86 0.00 0.36 0.01", "O 0.00 1.87 -0.36 0.01", "O 0.00 -1.87 -0.36 0.01", "O 1.87 0.00 0.37 0.01"]}, "spin_on_all_atoms_by_element": {"HSE06": {"Mn": 2.92, "O": 0.04, "Ti": 0.05}, "DD-PBE0": {"Mn": 2.83, "O": 0.1, "Ti": 0.06}, "r²SCAN": {"Mn": 2.78, "O": 0.14, "Ti": 0.07}, "PBEsol": {"Mn": 2.65, "O": 0.24, "Ti": 0.12}}, "isotopes": {"⁵⁵Mn": {"I": "5/2", "γ/2π_MHz/T": 10.529, "Q_barn": 0.33, "natural_abundance_percent": 100.0, "tests_on_radicals": {"with pure d spin": {"all_electron_a_in_HSE06_MHz": -291, "VASP's_error_percent": {"HSE06": -9, "r²SCAN": 13, "PBEsol": 0}}}}, "¹⁷O": {"I": "5/2", "γ/2π_MHz/T": -5.774, "Q_barn": -0.0256, "natural_abundance_percent": 0.038, "tests_on_radicals": {"with s-like spin": {"all_electron_a_in_HSE06_MHz": -275, "VASP's_error_percent": {"HSE06": 3, "r²SCAN": 15, "PBEsol": 6}}, "with pure p spin": {"all_electron_a_in_HSE06_MHz": -58.8, "VASP's_error_percent": {"HSE06": 5, "r²SCAN": 69, "PBEsol": 19}}, "VASP's_error_in_b_in_HSE06_percent": 2}}, "⁴⁷Ti": {"I": "5/2", "γ/2π_MHz/T": -2.404, "Q_barn": 0.302, "natural_abundance_percent": 7.44, "tests_on_radicals": {"with pure d spin": {"all_electron_a_in_HSE06_MHz": 54.8, "VASP's_error_percent": {"HSE06": 21, "r²SCAN": -7}}, "with s-like spin": {"all_electron_a_in_HSE06_MHz": -40.1, "VASP's_error_percent": {"HSE06": -18, "r²SCAN": 28, "PBEsol": -20}}, "VASP's_error_in_b_in_HSE06_percent": 6}}}, "about_the_shells": "No symmetry was imposed on the runs. The approximate point group has those of the crystal's operations that keep the nearby atoms within 0.07 Å (0.2 Å in a flexible network, if its bonds match), and the main spins and their couplings within 15%, in HSE06 or on a mesh if one was run. Spins and tensors are averaged over it, since the supercell and its k-point often have less symmetry than the defect. Where they split like nuclei by more than that, the group found is too low. A shell is the nuclei of one element that lie about as far from the defect's middle and whose principal values match within about 5% of the largest, by symmetry or by chance. Its values are their mean, and its place, neighbours and axis are those of one of them. Only the defect's own atoms, those with the most spin and the most strongly coupled are given, and none that lies nearly as close to the defect's image in the next cell. The values are for one frozen structure, whose spin can be gathered on fewer atoms than ESR finds. A real centre that hops or tunnels between like distortions shows their average, and one on another of the host's sites may differ.", "approximate_point_group": "D2d", "shells": [{"nucleus": "⁵⁵Mn", "count": 1, "role": "the defect's own and the one with the most spin in HSE06", "place_Å": "0.00 0.00 0.00", "neighbours": "6 O at 1.89 to 1.90 Å", "spin_on_each_atom": {"HSE06": 2.917, "DD-PBE0": 2.835, "r²SCAN": 2.782, "PBEsol": 2.647}, "spin_in_its_sphere_in_HSE06": {"s": 0.015, "p": 0.031, "d": 2.88}, "isotropic_a_MHz": {"HSE06": -130, "DD-PBE0": -128, "r²SCAN": -113, "PBEsol": -119}, "core's_part_of_a_in_HSE06_MHz": -250, "axial_b_MHz": {"HSE06": 0.42, "DD-PBE0": 0.41, "r²SCAN": 0.26, "PBEsol": 0.9}, "principal_values_in_HSE06_MHz": [-130, -130, -129], "axis_of_b_in_HSE06": "0.00 0.00 1.00", "quadrupole_coupling_eQVzz/h_MHz": {"HSE06": -17.1, "DD-PBE0": -16.5, "r²SCAN": -15.7, "PBEsol": -15.6}, "η_in_HSE06": 0.0}, {"nucleus": "¹⁷O", "count": 2, "place_Å": "0.00 0.00 -1.89", "from_the_nearest_atom_with_the_most_spin_Å": 1.89, "neighbours": "1 Mn at 1.89 Å and 2 Ti at 1.94 to 1.95 Å", "spin_on_each_atom": {"HSE06": 0.0, "DD-PBE0": 0.012, "r²SCAN": 0.019, "PBEsol": 0.032}, "spin_in_its_sphere_in_HSE06": {"p": -0.008}, "isotropic_a_MHz": {"HSE06": 0.11, "DD-PBE0": -0.12, "r²SCAN": -1.41, "PBEsol": 0.08}, "core's_part_of_a_in_HSE06_MHz": -0.27, "axial_b_MHz": {"HSE06": 3.52, "DD-PBE0": 3.22, "r²SCAN": 2.84, "PBEsol": 2.82}, "principal_values_in_HSE06_MHz": [7.16, -6.33, -0.49], "quadrupole_coupling_eQVzz/h_MHz": {"HSE06": 3.13, "DD-PBE0": 2.86, "r²SCAN": 2.63, "PBEsol": 2.17}, "η_in_HSE06": 0.84}, {"nucleus": "¹⁷O", "count": 4, "place_Å": "0.00 -1.87 -0.36", "from_the_nearest_atom_with_the_most_spin_Å": 1.9, "neighbours": "1 Mn at 1.90 Å and 2 Ti at 1.93 to 1.99 Å", "spin_on_each_atom": {"HSE06": 0.008, "DD-PBE0": 0.018, "r²SCAN": 0.024, "PBEsol": 0.036}, "spin_in_its_sphere_in_HSE06": {"s": -0.001, "p": -0.005}, "isotropic_a_MHz": {"HSE06": 0.82, "DD-PBE0": 0.26, "r²SCAN": -1.52, "PBEsol": -0.06}, "core's_part_of_a_in_HSE06_MHz": -0.05, "axial_b_MHz": {"HSE06": 2.76, "DD-PBE0": 2.58, "r²SCAN": 2.38, "PBEsol": 2.36}, "principal_values_in_HSE06_MHz": [6.33, -2.35, -1.51], "axis_of_b_in_HSE06": "0.00 0.84 0.54", "quadrupole_coupling_eQVzz/h_MHz": {"HSE06": -3.95, "DD-PBE0": -3.79, "r²SCAN": -3.61, "PBEsol": -3.37}, "η_in_HSE06": 0.33}, {"nucleus": "⁴⁷Ti", "count": 4, "place_Å": "0.00 -1.89 -2.36", "from_the_nearest_atom_with_the_most_spin_Å": 3.02, "neighbours": "6 O at 1.91 to 1.99 Å", "spin_on_each_atom": {"HSE06": 0.006, "DD-PBE0": 0.008, "r²SCAN": 0.009, "PBEsol": 0.014}, "spin_in_its_sphere_in_HSE06": {"s": 0.001, "p": 0.001, "d": 0.005}, "isotropic_a_MHz": {"HSE06": -1.36, "DD-PBE0": -1.41, "r²SCAN": -1.63, "PBEsol": -1.49}, "core's_part_of_a_in_HSE06_MHz": 0.09, "axial_b_MHz": {"HSE06": -0.24, "DD-PBE0": -0.24, "r²SCAN": -0.24, "PBEsol": -0.26}, "principal_values_in_HSE06_MHz": [-1.85, -1.25, -0.99], "axis_of_b_in_HSE06": "0.00 0.63 0.78", "quadrupole_coupling_eQVzz/h_MHz": {"HSE06": 7.24, "DD-PBE0": 7.32, "r²SCAN": 7.76, "PBEsol": 7.84}, "η_in_HSE06": 0.7}], "agreement_between_methods": {"about": "Each is against HSE06. The overlap is 1 − Σ|s − s′|/Σ(|s| + |s′|) over all atoms, and is 1 where their spins are the same. The counts and the mean are over the shells above that have a principal value of 5 MHz or more in HSE06, and the mean is of the changes' sizes, in the principal value whose axis lies nearest to that of HSE06's largest.", "DD-PBE0": {"overlap_of_the_atoms'_spins": 0.97, "shells_with_the_same_sign_of_a": "2 of 3", "same_strongest_shell": true, "mean_change_in_the_largest_principal_value_percent": 9}, "r²SCAN": {"overlap_of_the_atoms'_spins": 0.95, "shells_with_the_same_sign_of_a": "1 of 3", "same_strongest_shell": true, "mean_change_in_the_largest_principal_value_percent": 34}, "PBEsol": {"overlap_of_the_atoms'_spins": 0.91, "shells_with_the_same_sign_of_a": "2 of 3", "same_strongest_shell": true, "mean_change_in_the_largest_principal_value_percent": 18}}, "host_crystal": {"space_group": "I4_1/amd", "primitive_cell_Å": ["-3.7775 0.0000 0.0000", "0.0000 -3.7775 0.0000", "1.8888 1.8888 4.7904"], "supercell_matrix": [[2, -1, 2], [1, -2, -2], [4, 1, 1]], "nearest_image_Å": 12.8}, "run_times": ["a rough start in PBEsol or PBEsol+U, an HSE06 relaxation, and the couplings in HSE06 and then in the three other methods, in VASP (162 atoms): 15,634 s on 16 vCPUs (Intel Xeon)."]}